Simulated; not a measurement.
{"material": "amorphous SiO₂/largely crystalline HfO₂ with an oxide layer of 50% C and 50% Ca", "family": "dipole layers between amorphous silica and largely crystalline hafnia", "design": {"dopant": "C", "codopant": "Ca", "share": 50}, "added_cations_1e14_per_cm2": {"C": 3.63, "Ca": 3.63}, "method": "Learned potentials made this structure. NEP89 quenched the two films, and PET-MAD relaxed them, and then, with every mass set to 25 u, melted the middle of the stack at 5000 K, held it at 3200 K for 4.5 ps, cooled it to 1400 K in 9 ps and then to 100 K, and relaxed it. r²SCAN at 500 eV (PAW, Γ point, dipole correction) then relaxed it for up to 12 steps, towards 0.12 eV/Å. Atoms tagged 0 stayed where the potentials put them, and those tagged 2 moved as one body. The undoped stacks' and crystalline oxides' values were calculated beforehand in the DFT code, with the same PAW files. A threshold shift is the vacuum step of a blank, which is the same stack with a layer of HfO₂, less this stack's. In trials with C alone, no chain of bonds joined the silica to the hafnia in 12 of 16 cells. The shift of such a cell is that of two separate faces with the oxide between them, and not of a bonded gate stack. About half of the carbon was free CO₂.", "check_against_measurements": "This method missed its check: for six elements, differences between mean shifts were 0.32 V off, where 0.25 was allowed and predicting no change gives 0.44. That supports a large change's direction, and not its size. The other quantities are unchecked. No measured shift was compared for C. No measured shift was compared for Ca.", "limits": "There is no silicon channel, gate metal or fixed charge, and the layer was put at the interface by hand. The potentials have no explicit long-range electrostatics. PET-MAD's energies favour large dipoles more than r²SCAN's do, so it probably exaggerates differences between layers. The slab's free faces can set its gap. The melt's height is fixed by an assumed volume for each oxide, which the added thickness mostly repeats.", "note": "This is one small glass. Its step scatters from glass to glass by 0.6 to 1.2 V, depending on the layer, so only the mean of many is a prediction. A state's shares are as the DFT code divides it among the atoms, and another division would give other shares.", "zero_of_the_shifts": "The blank only adds HfO₂ to HfO₂, which should shift nothing, yet its vacuum step lies 0.26 ± 0.05 V from that of the stack with no layer, for an unknown cause. So the zero of these shifts is unsure by about that much, and those from the blank were mostly more negative than the measured ones.", "threshold_shift_of_all_cells_V": {"mean": -0.777, "standard_error": 0.092, "cells": 124, "mean_from_the_stack_with_no_layer": -0.517}, "r2SCAN": {"vacuum_step_hafnia_less_silica_eV": -2.531, "slab_gap_eV": 3.155, "highest_filled_state_shares": {"Si": 0.04, "O": 0.94, "Hf": 0.0, "C": 0.0, "Ca": 0.02}, "lowest_empty_state_shares": {"Si": 0.0, "O": 0.4, "Hf": 0.6, "C": 0.0, "Ca": 0.0}, "threshold_shift_V": 1.113, "largest_force_left_eV_per_angstrom": 0.284, "dopants": {"C": {"effective_coordination_number": 2.88, "oxygen_bond_angstrom": 1.28, "share_of_its_oxygens_on_Si": 0.25, "share_of_its_oxygens_on_Hf": 0.42}, "Ca": {"effective_coordination_number": 4.48, "oxygen_bond_angstrom": 2.298, "share_of_its_oxygens_on_Si": 0.42, "share_of_its_oxygens_on_Hf": 0.47}}, "Si_O_Si_bridges": 44, "oxygens_on_one_Si": 9, "O_O_bonds": 0}, "structure_from_the_learned_potentials": {"cell_angstrom": [10.5, 10.5, 29.0], "elements": "Si O O Si Si Si Si O O Si Si O Si O O O O O O Si O O Si O O O O Si O Si O Si O O O O O O Si O O O Si O Si O Si Si O Si O Si Si O O Si O O O O O O O Si O Si O O O O O O O O O Hf Hf Hf O O O Hf O Hf O Hf O Hf Hf Hf O O O Hf O O Hf Hf O O Hf Hf O O O Hf O O Hf O O Hf O O O O O Hf Hf O O Hf O O Hf O O Hf Hf O O O O O O O O O O O Hf O O O O C O O O Ca Ca Ca O O O C O C O O O C O Ca", "tags": "00011000001101010111011001100101111101110100111110001101111001001010101012121222221222212211211211212121112211121121212211221222211121121121112211111111111111111111", "positions_angstrom": [[0.76, 0.581, 5.709], [4.452, 4.374, 7.875], [8.65, 3.185, 6.598], [3.529, 3.653, 11.99], [9.742, 5.165, 10.203], [4.683, 7.5, 6.408], [5.706, 1.906, 5.801], [0.191, 9.733, 6.416], [2.17, 0.05, 5.056], [8.631, 1.666, 6.009], [6.145, 7.054, 10.429], [4.564, 7.001, 10.086], [9.533, 9.768, 7.558], [0.519, 4.441, 11.07], [4.379, 6.017, 5.795], [2.368, 4.407, 12.827], [1.183, 1.844, 6.634], [1.773, 0.348, 10.532], [8.589, 4.899, 11.225], [6.745, 1.666, 12.883], [5.341, 3.475, 5.537], [5.738, 10.224, 9.212], [6.317, 4.591, 12.466], [3.704, 10.429, 7.311], [3.813, 7.754, 7.764], [4.26, 10.205, 11.356], [10.264, 6.701, 9.939], [9.352, 4.511, 7.202], [2.787, 3.875, 5.898], [1.056, 5.2, 12.402], [4.206, 8.718, 5.418], [7.214, 10.267, 16.582], [10.291, 9.962, 8.956], [5.44, 1.479, 13.764], [8.094, 1.842, 13.763], [6.752, 0.561, 11.655], [7.197, 1.58, 5.258], [6.409, 8.522, 11.072], [3.213, 4.349, 8.947], [6.302, 5.93, 11.587], [8.646, 0.603, 7.251], [3.701, 4.098, 10.448], [1.56, 3.396, 6.845], [2.054, 3.38, 8.391], [3.262, 7.21, 9.174], [10.496, 4.866, 13.666], [0.785, 7.653, 10.789], [3.233, 0.874, 10.846], [2.113, 8.062, 9.917], [7.62, 7.162, 7.557], [9.89, 1.242, 5.016], [4.726, 0.668, 8.341], [5.816, 10.016, 10.853], [3.214, 2.067, 11.964], [8.622, 8.436, 7.554], [0.18, 10.444, 10.475], [7.072, 6.843, 9.088], [3.875, 1.468, 9.461], [4.784, 4.206, 12.81], [9.582, 4.357, 8.798], [0.354, 4.46, 6.566], [0.112, 9.011, 11.298], [4.675, 0.869, 5.082], [4.265, 4.461, 6.25], [9.809, 1.106, 11.031], [3.661, 10.243, 5.686], [2.523, 5.804, 8.906], [8.454, 5.859, 6.973], [1.234, 6.766, 12.109], [5.608, 1.663, 7.418], [6.865, 3.13, 12.009], [6.298, 7.531, 6.67], [10.154, 8.457, 20.362], [6.635, 1.503, 23.982], [7.604, 8.512, 20.01], [5.197, 1.502, 22.456], [6.199, 1.559, 18.683], [10.453, 4.997, 22.452], [6.31, 10.251, 22.169], [9.08, 4.996, 23.92], [3.784, 6.757, 21.977], [10.447, 1.501, 22.453], [10.17, 5.02, 20.305], [5.195, 8.503, 22.462], [3.782, 10.255, 21.974], [7.783, 10.25, 23.554], [9.042, 3.242, 21.969], [3.564, 6.755, 19.817], [7.785, 6.749, 23.554], [7.786, 3.246, 23.552], [6.298, 8.962, 16.486], [7.54, 3.21, 18.221], [3.824, 8.507, 23.934], [0.849, 5.114, 18.63], [7.678, 4.94, 20.035], [9.035, 6.752, 21.97], [3.498, 10.302, 19.802], [8.782, 10.214, 19.907], [1.383, 8.502, 23.981], [2.162, 6.812, 18.175], [2.533, 6.752, 23.559], [8.888, 3.209, 19.823], [6.318, 3.25, 22.161], [10.149, 6.77, 18.394], [2.104, 10.114, 18.277], [3.611, 3.304, 19.885], [1.069, 3.249, 22.161], [6.641, 4.998, 23.982], [0.767, 1.271, 18.331], [10.451, 3.266, 18.443], [6.544, 4.745, 16.255], [2.534, 3.249, 23.555], [4.876, 1.547, 20.341], [2.368, 4.976, 19.999], [1.062, 6.751, 22.168], [4.894, 8.433, 20.207], [1.06, 10.252, 22.168], [8.722, 6.752, 19.859], [2.53, 10.253, 23.558], [9.076, 8.502, 23.925], [8.617, 10.126, 15.75], [6.138, 8.388, 18.5], [3.826, 1.502, 23.93], [3.791, 3.248, 21.973], [6.301, 4.96, 18.523], [6.31, 6.752, 22.171], [1.389, 4.999, 23.981], [10.447, 8.502, 22.454], [5.202, 4.999, 22.458], [7.65, 1.491, 20.103], [6.454, 1.218, 16.506], [10.134, 10.043, 18.429], [9.032, 10.252, 21.967], [4.962, 5.05, 20.241], [10.193, 1.422, 20.21], [6.636, 8.501, 23.984], [4.967, 3.224, 18.368], [4.934, 10.34, 18.432], [1.383, 1.505, 23.983], [7.349, 6.721, 18.288], [0.952, 8.457, 18.76], [4.834, 6.672, 18.178], [3.829, 5.0, 23.926], [9.076, 1.496, 23.927], [5.248, 6.061, 14.989], [6.181, 5.264, 15.124], [2.463, 4.058, 17.624], [3.499, 3.465, 15.773], [2.389, 8.469, 20.162], [8.156, 2.954, 15.741], [3.367, 5.914, 16.248], [4.335, 1.243, 15.457], [0.346, 10.093, 15.73], [1.299, 5.653, 15.344], [7.506, 10.285, 18.223], [9.825, 0.183, 16.013], [9.788, 1.353, 16.615], [0.275, 5.007, 15.0], [6.916, 4.839, 14.072], [2.398, 1.715, 19.617], [2.183, 1.997, 16.789], [2.701, 3.161, 16.694], [9.974, 4.462, 15.792], [9.278, 2.873, 12.038]]}, "structure_after_r2SCAN": {"cell_angstrom": [10.5, 10.5, 29.0], "elements": "Si O O Si Si Si Si O O Si Si O Si O O O O O O Si O O Si O O O O Si O Si O Si O O O O O O Si O O O Si O Si O Si Si O Si O Si Si O O Si O O O O O O O Si O Si O O O O O O O O O Hf Hf Hf O O O Hf O Hf O Hf O Hf Hf Hf O O O Hf O O Hf Hf O O Hf Hf O O O Hf O O Hf O O Hf O O O O O Hf Hf O O Hf O O Hf O O Hf Hf O O O O O O O O O O O Hf O O O O C O O O Ca Ca Ca O O O C O C O O O C O Ca", "tags": "00011000001101010111011001100101111101110100111110001101111001001010101012121222221222212211211211212121112211121121212211221222211121121121112211111111111111111111", "positions_angstrom": [[0.76, 0.581, 5.709], [4.452, 4.374, 7.875], [8.65, 3.185, 6.598], [3.856, 3.618, 11.902], [9.742, 5.119, 10.225], [4.683, 7.5, 6.408], [5.706, 1.906, 5.801], [0.191, 9.733, 6.416], [2.17, 0.05, 5.056], [8.631, 1.666, 6.009], [6.117, 6.988, 10.348], [4.528, 6.941, 10.067], [9.533, 9.768, 7.558], [0.568, 4.427, 11.041], [4.379, 6.017, 5.795], [2.711, 4.514, 12.681], [1.183, 1.844, 6.634], [1.876, 0.266, 10.585], [8.595, 4.801, 11.309], [7.063, 1.483, 12.56], [5.341, 3.475, 5.537], [5.695, 10.119, 9.131], [6.871, 4.433, 12.042], [3.704, 10.429, 7.311], [3.813, 7.754, 7.764], [4.373, 10.207, 11.377], [10.189, 6.673, 10.043], [9.352, 4.511, 7.202], [2.787, 3.875, 5.898], [1.288, 5.143, 12.317], [4.206, 8.718, 5.418], [7.404, 9.696, 16.028], [10.354, 9.898, 8.934], [5.755, 1.386, 13.432], [8.393, 1.561, 13.49], [7.0, 0.349, 11.393], [7.197, 1.58, 5.258], [6.38, 8.418, 11.035], [3.219, 4.342, 8.923], [6.403, 5.83, 11.392], [8.646, 0.603, 7.251], [3.804, 4.049, 10.362], [1.56, 3.396, 6.845], [2.054, 3.38, 8.391], [3.238, 7.184, 9.146], [10.767, 4.602, 13.581], [0.784, 7.623, 10.809], [3.317, 0.857, 10.871], [2.082, 8.023, 9.9], [7.62, 7.162, 7.557], [9.89, 1.242, 5.016], [4.726, 0.668, 8.341], [5.873, 9.917, 10.749], [3.314, 2.072, 11.973], [8.622, 8.436, 7.554], [0.277, 10.39, 10.431], [7.072, 6.799, 9.044], [3.922, 1.464, 9.485], [5.261, 3.99, 12.51], [9.582, 4.357, 8.798], [0.354, 4.46, 6.566], [0.142, 8.995, 11.312], [4.675, 0.869, 5.082], [4.265, 4.461, 6.25], [9.931, 1.101, 10.905], [3.661, 10.243, 5.686], [2.488, 5.781, 8.905], [8.454, 5.859, 6.973], [1.29, 6.728, 12.108], [5.608, 1.663, 7.418], [7.246, 2.872, 11.656], [6.298, 7.531, 6.67], [10.351, 7.874, 19.803], [6.82, 0.9, 23.415], [7.804, 7.934, 19.451], [5.382, 0.899, 21.889], [6.392, 0.962, 18.136], [10.637, 4.394, 21.885], [6.494, 9.648, 21.602], [9.264, 4.393, 23.353], [3.968, 6.154, 21.41], [10.632, 0.898, 21.886], [10.364, 4.443, 19.711], [5.379, 7.9, 21.895], [3.966, 9.652, 21.406], [7.967, 9.647, 22.987], [9.226, 2.639, 21.402], [3.735, 6.151, 19.263], [7.97, 6.146, 22.987], [7.97, 2.644, 22.985], [6.518, 8.368, 15.951], [7.733, 2.627, 17.705], [4.008, 7.904, 23.367], [1.002, 4.542, 17.966], [7.875, 4.349, 19.508], [9.22, 6.149, 21.402], [3.698, 9.708, 19.236], [8.998, 9.627, 19.33], [1.568, 7.899, 23.414], [2.372, 6.238, 17.661], [2.717, 6.149, 22.991], [9.097, 2.615, 19.276], [6.503, 2.647, 21.594], [10.334, 6.224, 17.827], [2.329, 9.516, 17.694], [3.78, 2.717, 19.313], [1.253, 2.646, 21.594], [6.825, 4.395, 23.415], [0.981, 0.677, 17.734], [10.657, 2.647, 17.919], [6.769, 4.233, 15.808], [2.719, 2.646, 22.988], [5.066, 0.945, 19.782], [2.552, 4.361, 19.392], [1.246, 6.148, 21.601], [5.089, 7.829, 19.656], [1.244, 9.65, 21.6], [8.928, 6.164, 19.294], [2.715, 9.65, 22.991], [9.26, 7.899, 23.357], [8.804, 9.602, 15.18], [6.349, 7.799, 17.952], [4.01, 0.899, 23.363], [3.975, 2.645, 21.406], [6.488, 4.379, 18.017], [6.495, 6.15, 21.603], [1.573, 4.396, 23.414], [10.631, 7.899, 21.887], [5.386, 4.396, 21.89], [7.85, 0.889, 19.553], [6.617, 0.63, 15.994], [10.35, 9.452, 17.849], [9.216, 9.649, 21.4], [5.144, 4.448, 19.705], [10.398, 0.809, 19.653], [6.82, 7.898, 23.417], [5.152, 2.635, 17.81], [5.148, 9.726, 17.896], [1.567, 0.902, 23.416], [7.551, 6.124, 17.758], [1.166, 7.871, 18.204], [5.036, 6.068, 17.646], [4.013, 4.398, 23.359], [9.26, 0.893, 23.36], [5.668, 5.759, 14.598], [6.559, 4.916, 14.705], [2.654, 3.533, 17.009], [3.657, 2.95, 15.148], [2.582, 7.894, 19.624], [8.393, 2.52, 15.443], [3.728, 5.413, 15.709], [4.49, 0.74, 14.851], [0.538, 9.668, 15.129], [1.573, 5.63, 15.052], [7.725, 9.705, 17.663], [9.99, -0.307, 15.44], [9.929, 0.833, 16.108], [0.642, 4.823, 14.855], [7.392, 4.606, 13.714], [2.596, 1.114, 19.039], [2.386, 1.46, 16.194], [2.88, 2.638, 16.084], [10.545, 4.164, 15.766], [9.618, 2.759, 12.05]]}, "run_times": ["melt and quench of 2 cells with the learned potential PET-MAD, 64 runs (164 atoms): 2,156 to 4,932 s each on 4 vCPUs (AMD EPYC, Intel Xeon).", "r²SCAN relaxation, 125 runs (164 atoms): 141 to 1,114 s each on 16 vCPUs (AMD EPYC, Intel Xeon).", "HSE06 single point, 4 runs (164 atoms): 451 to 696 s each on 16 vCPUs (AMD EPYC)."]}